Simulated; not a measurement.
{"formula": "Mg8Rh2Ga", "space_group": "C2/m", "property": "relaxed structure and formation energy", "method": {"name": "r²SCAN", "program": "dft", "known_error": "On alloys and other crystals with few anions or none in our tests, it missed measured formation enthalpies by 0.05 eV per atom and volumes by 1.5% on average. Its competing phases and elements may have used any of our builds. Put on one zero, their energies agreed within 0.13 meV per atom in nine of ten, but about one magnetic run in fifty ended in another state."}, "notes": ["A learned potential took the relaxation's first steps, and DFT finished it. No distortion of lower symmetry was looked for, except any that an order of spins or orbitals brings, so the crystal may be unstable against one.", "The hull is built from a list of measured and predicted phases of these elements, in the same method. Most of those were relaxed by a learned potential and then loosely by DFT, which in a few left the potential's cell as it was.", "In our tests the cohesive energies of 22 transition metals missed by 0.4 eV per atom on average, and a compound carries its elements' errors in proportion.", "The states at the Fermi level are averaged over about 0.1 eV.", "A label such as Mg1 counts that element's sites, in the structure's order.", "The formation energy is relative to hcp Mg, fcc Rh and α-Ga.", "Our list of phases has no other structure of this formula, so none was compared."], "structure": {"cell": {"a": 14.424, "b": 4.466, "c": 6.802, "beta": 113.11}, "sites": [["Mg", "4i", 0.1204, 0, 0.4562], ["Mg", "4i", 0.1776, 0, 0.9223], ["Mg", "4i", 0.3348, 0, 0.7677], ["Mg", "4i", 0.4638, 0, 0.2681], ["Rh", "4i", 0.2941, 0, 0.3451], ["Ga", "2a", 0, 0, 0]], "relaxed_in": "r²SCAN", "before_relaxation": {"source": "a calculated one from the Alexandria database", "space_group": "C2/m", "cell": {"a": 14.618, "b": 4.482, "c": 6.853, "beta": 113.3}, "sites": [["Mg", "4i", 0.1202, 0, 0.4557], ["Mg", "4i", 0.1772, 0, 0.9206], ["Mg", "4i", 0.333, 0, 0.7645], ["Mg", "4i", 0.4651, 0, 0.2689], ["Rh", "4i", 0.2958, 0, 0.3411], ["Ga", "2a", 0, 0, 0]]}}, "values": {"formation_energy_eV_per_atom": -0.29, "energy_above_hull_meV_per_atom": 49, "cohesive_energy_eV_per_atom": 2.78, "band_gap_eV": 0.0, "states_at_fermi_level_per_eV_per_atom": 0.29, "unenhanced_sommerfeld_coefficient_mJ_per_K2_per_mol_of_atoms": 0.69, "density_g_per_cm3": 3.87, "volume_Å3_per_atom": 18.32, "magnetic_order": "none", "dimensions_of_bonding": 3, "is_polar": false, "nearest_neighbours_Å": {"Mg–Rh": 2.65, "Mg–Ga": 2.81}, "neighbours": {"Mg1": "3 Rh (2 at 2.65 and 1 at 2.89 Å), 1 Ga at 2.90 Å and 8 Mg at 2.91 to 3.43 Å", "Mg2": "3 Rh (1 at 2.70 and 2 at 3.01 Å), 1 Ga at 2.81 Å and 8 Mg at 2.85 to 3.12 Å [distorted cuboctahedron]", "Mg3": "3 Rh (1 at 2.70 and 2 at 2.81 Å), 8 Mg at 2.85 to 3.17 Å and 2 Ga at 3.19 Å", "Mg4": "1 Rh at 2.70 Å, 9 Mg at 2.91 to 3.43 Å and 2 Ga at 3.06 Å", "Rh": "10 Mg at 2.65 to 3.01 Å", "Ga": "12 Mg at 2.81 to 3.19 Å [cuboctahedron]"}, "shortest_distances_of_other_pairs_Å": {"Rh–Rh": 3.63, "Rh–Ga": 3.96}, "lowest_mixture_of_other_formulas": [{"formula": "Mg44Rh7", "space_group": "F-43m", "share_of_atoms": 0.527, "formation_energy_eV_per_atom": -0.228, "structure_is_from": "the Materials Project"}, {"formula": "Mg3RhGa", "space_group": "Cmcm", "share_of_atoms": 0.362, "formation_energy_eV_per_atom": -0.434, "structure_is_by_analogy": true}, {"formula": "Mg3Rh2Ga", "space_group": "Fd-3m", "share_of_atoms": 0.112, "formation_energy_eV_per_atom": -0.551, "structure_is_by_analogy": true}], "energy_above_that_mixture_meV_per_atom": 49}, "notes_on_the_results": {"notes": ["The relaxed crystal is itself among the listed phases, one from Alexandria.", "No lower state came from starting with parallel or opposed spins."]}, "run_times": {"relaxation_and_ground_state": ["The learned potential PET-MAD, first guess at the structure, which DFT may not use (11 atoms): 13 s on 4 vCPUs (AMD EPYC).", "r²SCAN single point, 5 runs (11 atoms): from 11 s (160 k-points, light settings) to 18 s (48 k-points, spin-polarised) on 4 vCPUs (AMD EPYC), summing to 71 s.", "r²SCAN single point, 8 runs: from 9 s (11 atoms, 160 k-points, spin-polarised, light settings) to 18 s (22 atoms, 96 k-points, spin-polarised, light settings) on 16 vCPUs (AMD EPYC), summing to 96 s.", "r²SCAN relaxation, 2 runs (11 atoms): 15 s (192 k-points, 7 steps) and 17 s (432 k-points, 5 steps) on 16 vCPUs (AMD EPYC).", "r²SCAN single point with band energies (11 atoms, 243 k-points, bands at 282 k-points): 11 s on 16 vCPUs (AMD EPYC).", "Together these used 43 vCPU-minutes."]}}